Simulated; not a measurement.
{"formula": "MnNiP", "space_group": "P-62m", "property": "altermagnetism and spin splitting", "method": {"name": "r²SCAN", "program": "dft", "known_error": "Its classing of a given order agreed with a second analysis for all 137 antiferromagnets in our tests, so it is as sure as the calculated order and structure."}, "notes": ["The remaining notes are on the crystal's structure and ground state.", "A non-collinear magnetic order, of which none was calculated, may be lower.", "r²SCAN can give a metal moments that are too large, or that the real one lacks, and can choose the wrong order.", "r²SCAN's large moments on Mn made several metals' volumes over 5% too large in our tests."], "structure": {"cell": {"a": 5.911, "c": 3.504}, "sites": [["Mn", "3f", 0.4011, 0, 0], ["Ni", "3g", 0.7453, 0, 0.5], ["P", "1a", 0, 0, 0], ["P", "2d", "1/3", "2/3", 0.5]], "relaxed_in": "r²SCAN", "starting_structure": "a calculated one from the Materials Project"}, "values": {"is_altermagnet": false, "largest_spin_moment_within_a_sphere_μB": 3.24}, "ground_state": {"method": "r²SCAN", "program": "dft", "energy_above_hull_meV_per_atom": 0, "magnetic_order": "antiferromagnetic"}, "notes_on_the_results": {"notes": ["In the calculated order, spins are parallel out to 3.12 Å, and opposed in all of the Mn–Mn pairs at 3.50 Å and in none at 4.11 Å. The real crystal's pattern can be another.", "It isn't an altermagnet, since a translation takes one spin's atoms to the other's, which makes the two spins' bands the same at every k-point. None of the orders that were searched is one."]}}